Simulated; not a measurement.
{"property": "core-level binding energies and their shifts (XPS)", "surface": "TiN(111), with a full layer of NH in the places of the next N", "species": "O2 (oxygen), adsorbed whole. 2 of its O are each bonded to 1 Ti of the surface. Within the slab 3 Ti–N bonds opened.", "structure_from": "r²SCAN+rVV10 in our DFT code relaxed it, after a search with a learned potential. It's the lowest structure found in which the adsorbate stays whole, and its reactions, which may lead lower, weren't searched for. In that functional it lies at -1.85 eV from the clean slab and the free adsorbate.", "series": ["Core levels after adsorption of light diatomic gases on TiN(111), with a full layer of NH in the places of the next N, changing the molecule", "Core levels after adsorption of oxidants on TiN(111), with a full layer of NH in the places of the next N, changing the oxidant", "Core levels after adsorption of O2 on NHx-ended nitrides, changing the nitride", "Core levels after adsorption of O2 on TiN(111), changing how the surface is ended"], "slab": "The slab was cut from the bulk crystal, with 7 atomic layers, of which 4 are Ti. The lowest 3 are held at the bulk's places. A held layer of O covers its back. Here its cell has 48 Ti, 48 N, 12 H and 14 O in all, on 0.93 nm², which makes 1.08 of the added species per nm². The full, ordered layer is an idealised ending.", "definition": "A binding energy is the energy that takes one electron out of that atom's core shell, with the other electrons relaxed and the nuclei held, as in the main line of an X-ray photoelectron spectrum (XPS). It counts from the Fermi level. For a shift from a gas, the clean face's work function is added. A shift is this line less the other, so that a positive one is a higher binding energy. Its initial-state part is the change in the depth of the shell's Kohn–Sham level without a hole, and its final-state part is the rest, which is negative where the hole is better screened. Satellites, multiplets and vibrations are left out.", "method": "Plane-wave PAW DFT in VASP 6.6.1, in r²SCAN, RPBE and PBEsol, all on that one structure, with a cutoff of 450 eV, real-space projectors, Gaussian smearing of 0.15 eV, a shifted 3×3 mesh, and the Coulomb kernel cut off across the vacuum. The PAW files are Ti_sv, N_GW, H and O. Each energy is the difference of two self-consistent total energies, with and without the hole (ΔSCF). The hole is spherical and has no spin, and the rest of the core is frozen. The runs have no spin. The electron goes to the Fermi level. Our own classical correction, for a charge and its mirror image with the calculated dipole, takes out the repulsion of the hole's periodic images. Charges are Bader's, from critic2, and count the hole's own. They're only a rough guide to a shift, since a hole makes its atom's basin swell, and the border between two atoms of one element moves easily. So a species' gain of Bader electrons overstates what the hole draws from the slab, most of all where its atom is bonded to the surface. A bond here is a distance within about 0.4 Å of the sum of two covalent radii.", "scale": "The calculation gives only differences, so each functional is made to match one measured line of each element, which no shift depends on: O 1s at 539.9 eV in H2O gas (as given by Ozaki et al., 2016); Ti 2p3/2 at 453.8 eV from the Fermi level in titanium (as given by the X-Ray Data Booklet); N 1s at 405.52 eV in NH3 gas (as given by Jana and Herbert, 2023).", "known_errors": "Our lab check was on faces of metals, clean and with atoms or small molecules. r²SCAN missed 19 measured shifts of the substrate's own top atoms by 0.07 eV on average, or 20% of their mean size (RPBE by 0.06 eV and PBEsol by 0.06 eV), and by 0.1 at most, and had the right sign in 15 of the 15 of 0.2 eV or more. It missed 34 binding energies by 0.20 eV on average, or 0.05% (RPBE by 0.26 eV and PBEsol by 0.27 eV), and by 0.7 at most. In a change of those from one species or surface to another it missed by 0.29 eV, or 23% of the changes' mean size. That met our own marks. It had no case like this one, with such a species on this sort of substrate, so these values' errors may be larger. The scale of Ti is set in a metallic crystal, and carries over to other materials less well. On such scales r²SCAN's binding energies of gases were off from measurements by -0.1 to +0.1 eV for Sn, -1.2 to -0.3 eV for Ti, -1.1 to -0.3 eV for Cr, +0.3 to +0.4 eV for Fe and +0.2 to +0.9 eV for Co (at most 0.3%), and no other element was tested. A distance between such a line and another element's has that error too, and shifts between like compounds should be surer. On the molecules by which we chose the PAW files, r²SCAN's shifts differed on average from those of all-electron PySCF, whose whole core relaxes, by 0.03 eV for O (2%; 8 molecules; 0.05 eV in the final-state part alone), 0.09 eV for Ti (3%; 3 molecules; 0.10 eV in the final-state part alone) and 0.04 eV for N (1%; 8 molecules; 0.02 eV in the final-state part alone). In tests on Al, Cu or Ru, a line moved by 0.02 eV on average and 0.07 at most with the holes twice as far apart, at the same coverage (6 holes, in PBEsol); by 0.01 eV on average and 0.02 at most with a finer k-mesh (6 holes, in PBEsol); by 0.04 eV on average and 0.14 at most with a cutoff of 600 eV and exact projectors (6 holes, in r²SCAN). At the top of a tall species the holes' distance moved one by 0.11 eV. No thicker slab of a metal was tested. No shift of a surface species from a free molecule was checked against measurements, and such a one also has the error of the face's vacuum level. The lines are for this coverage, and include the field of the species in the other cells. In three PBEsol tests outside metals, a quarter of the coverage moved a line by 0.14 to 0.37 eV, or 14 to 27% of the species' change to the vacuum level. A line also depends on its structure: bonds 0.02 Å shorter moved one molecule's Hf 4f by 0.22 eV.", "substrate": {"about": "Its own lines are of a hole in a supercell of 128 atoms of the bulk crystal, at the slab's calculated lattice. The scales' crystals have lattices of their own, so even a pure metal's line can differ a little from the one that sets its scale.", "binding_energy_eV": {"Ti 2p3/2": {"r²SCAN": 454.73, "RPBE": 454.75, "PBEsol": 454.76}, "N 1s": {"r²SCAN": 397.22, "RPBE": 397.22, "PBEsol": 397.43}}, "clean_face's_work_function_eV": {"r²SCAN": 2.43, "RPBE": 2.39, "PBEsol": 2.54}, "work_function_with_the_species_in_r²SCAN_eV": 4.15}, "lines": [{"line": "O 1s", "atom": "O1", "which_is": "O in O2, bonded to O, and to Ti of the surface", "atoms_like_it_with_itself": 2, "bond_lengths_ang": {"O": [1.47], "surface Ti": [1.85]}, "height_over_the_clean_face's_outermost_heavy_atom_ang": 2.5, "binding_energy_eV": {"r²SCAN": 531.09, "RPBE": 531.0, "PBEsol": 531.13}, "shifts": [{"from": "free H2O's O bonded to 2 H", "eV": {"r²SCAN": -6.37, "RPBE": -6.51, "PBEsol": -6.23}, "initial-state_part_in_r²SCAN_eV": -1.43, "final-state_part_in_r²SCAN_eV": -4.94}], "in_r²SCAN": {"bader_charge_without_and_with_the_hole_e": [-0.57, -0.39], "species'_gain_of_bader_electrons_with_the_hole": 0.72, "correction_for_the_hole's_images_already_included_eV": -0.03}}, {"line": "Ti 2p3/2", "atom": "Ti2", "which_is": "surface Ti bonded to 3 N, and to 2 O of the species", "atoms_like_it_with_itself": 1, "bond_lengths_ang": {"N": [1.96, 1.97, 2.04], "species O": [1.84, 1.85]}, "height_over_the_clean_face's_outermost_heavy_atom_ang": 0.8, "binding_energy_eV": {"r²SCAN": 455.67, "RPBE": 455.5, "PBEsol": 455.43}, "shifts": [{"from": "the substrate's own line", "eV": {"r²SCAN": 0.95, "RPBE": 0.75, "PBEsol": 0.67}, "initial-state_part_in_r²SCAN_eV": -0.29, "final-state_part_in_r²SCAN_eV": 1.24}], "in_r²SCAN": {"bader_charge_without_and_with_the_hole_e": [2.1, 1.81], "correction_for_the_hole's_images_already_included_eV": 0.0}}], "agreement_of_the_functionals": {"shifts_whose_sign_they_agree_on": 2, "shifts_whose_sign_they_disagree_on": 0, "their_mean_span": "0.28 eV, or 8% of the shifts' mean size"}, "clean_face's_top_atoms'_binding_energies_in_r²SCAN_eV": ["Ti bonded to 6 N, 1.1 Å deep: 454.92", "Ti bonded to 6 N, 3.5 Å deep: 454.71"], "structure": {"about": "In Å, with z along the outward normal. The atoms with lines are numbered, and the rest of the species and the slab's nearest atoms follow.", "cell_ang": [[10.347, 0.0, 0.0], [-5.174, 8.961, 0.0], [0.0, 0.0, 22.0]], "atoms": ["O1 0.00 0.00 0.00", "Ti2 0.34 -0.67 -1.69", "O 0.68 -1.30 0.01", "N 2.17 -0.58 -2.39", "N -0.66 -2.22 -2.39", "N -0.62 0.98 -2.40", "H -0.92 1.49 -1.57", "H 2.76 -0.59 -1.55", "H -0.95 -2.73 -1.56", "H 2.00 -3.57 -1.53", "H 1.99 2.34 -1.54", "Ti 2.83 -2.08 -3.64", "Ti 0.31 -3.54 -3.64", "H -3.13 -0.61 -1.54", "N 2.01 -3.59 -2.55", "Ti 2.84 0.89 -3.65", "Ti -2.27 -2.06 -3.64", "Ti -2.24 0.85 -3.63", "Ti 0.30 2.32 -3.63", "N 1.17 -2.13 -4.86"]}, "run_times": ["the ground state of a slab in VASP, in PBEsol and then RPBE and then r²SCAN (122 atoms): 2,648 s on 16 vCPUs (AMD EPYC).", "a core hole of a slab in VASP, in PBEsol and then RPBE and then r²SCAN, 2 runs (122 atoms): 2,828 to 3,977 s each on 16 vCPUs (Intel Xeon)."]}